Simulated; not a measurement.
{"material": "amorphous SiO₂/largely crystalline HfO₂ with an oxide layer of 75% Al and 25% Sc", "family": "dipole layers between amorphous silica and largely crystalline hafnia", "design": {"dopant": "Sc", "codopant": "Al", "share": 75}, "added_cations_1e14_per_cm2": {"Al": 5.44, "Sc": 1.81}, "method": "Learned potentials made this structure. NEP89 quenched the two films, and PET-MAD relaxed them, and then, with every mass set to 25 u, melted the middle of the stack at 5000 K, held it at 3200 K for 4.5 ps, cooled it to 1400 K in 9 ps and then to 100 K, and relaxed it. r²SCAN at 500 eV (PAW, Γ point, dipole correction) then relaxed it for up to 12 steps, towards 0.12 eV/Å. Atoms tagged 0 stayed where the potentials put them, and those tagged 2 moved as one body. The undoped stacks' and crystalline oxides' values were calculated beforehand in the DFT code, with the same PAW files. A threshold shift is the vacuum step of a blank, which is the same stack with a layer of HfO₂, less this stack's.", "check_against_measurements": "This method missed its check: for six elements, differences between mean shifts were 0.32 V off, where 0.25 was allowed and predicting no change gives 0.44. That supports a large change's direction, and not its size. The other quantities are unchecked. Measured with Al alone, in other stacks: +40 mV for each 10¹⁴/cm² (Suarez-Segovia et al., IEEE Electron Device Letters), and +0.12 V for 0.56 nm of its oxide (Zheng et al., IEEE Transactions on Electron Devices, 2022). Measured with Sc alone, in other stacks: −0.05 V for a whole film of its oxide, with fixed charge taken out (Adachi et al., ECS Transactions 11(4), 157, 2007).", "limits": "There is no silicon channel, gate metal or fixed charge, and the layer was put at the interface by hand. The potentials have no explicit long-range electrostatics. PET-MAD's energies favour large dipoles more than r²SCAN's do, so it probably exaggerates differences between layers. The slab's free faces can set its gap. The melt's height is fixed by an assumed volume for each oxide, which the added thickness mostly repeats.", "note": "This is one small glass. Its step scatters from glass to glass by 0.6 to 1.2 V, depending on the layer, so only the mean of many is a prediction. A state's shares are as the DFT code divides it among the atoms, and another division would give other shares.", "zero_of_the_shifts": "The blank only adds HfO₂ to HfO₂, which should shift nothing, yet its vacuum step lies 0.26 ± 0.05 V from that of the stack with no layer, for an unknown cause. So the zero of these shifts is unsure by about that much, and those from the blank were mostly more negative than the measured ones.", "threshold_shift_of_all_cells_V": {"mean": 0.098, "standard_error": 0.076, "cells": 128, "mean_from_the_stack_with_no_layer": 0.363}, "r2SCAN": {"vacuum_step_hafnia_less_silica_eV": -1.239, "slab_gap_eV": 4.555, "highest_filled_state_shares": {"Si": 0.0, "O": 0.95, "Hf": 0.04, "Al": 0.0, "Sc": 0.0}, "lowest_empty_state_shares": {"Si": 0.0, "O": 0.4, "Hf": 0.59, "Al": 0.0, "Sc": 0.01}, "threshold_shift_V": -0.377, "largest_force_left_eV_per_angstrom": 0.089, "dopants": {"Al": {"effective_coordination_number": 3.94, "oxygen_bond_angstrom": 1.757, "share_of_its_oxygens_on_Si": 0.39, "share_of_its_oxygens_on_Hf": 0.61}, "Sc": {"effective_coordination_number": 4.43, "oxygen_bond_angstrom": 2.029, "share_of_its_oxygens_on_Si": 0.4, "share_of_its_oxygens_on_Hf": 0.5}}, "Si_O_Si_bridges": 42, "oxygens_on_one_Si": 12, "O_O_bonds": 0}, "structure_from_the_learned_potentials": {"cell_angstrom": [10.5, 10.5, 28.0], "elements": "Si O Si O O O O O O Si O O O O Si Si O Si O Si O O O O Si O Si Si O O Si O O Si Si Si O O O Si O Si O O O Si Si Si Si O O O O O O O O O O O Si Si O O Si O O Si O O O O Hf O O O O O O O O O O O Hf Hf Hf O Hf O O O O O Hf Hf O O Hf O Hf O O O Hf O O O O Hf Hf O O Hf O O O O Hf Hf O O Hf Hf O O Hf O O Hf O O O Hf Hf O O O Hf O Hf O Hf O O O Al O O O Al O O O Al O Al O Al Al Sc O O Sc", "tags": "11101010110010101110000110000110000010011010110111100110111000100001110011112122211211121222111221212222121122212221211121121112211112211221222211111111111111111111", "positions_angstrom": [[6.665, 6.774, 10.525], [3.375, 9.885, 12.413], [3.13, 8.565, 11.508], [9.895, 1.526, 5.985], [7.999, 1.54, 11.672], [2.95, 8.216, 5.263], [5.784, 5.744, 11.437], [3.954, 6.67, 8.688], [10.111, 1.496, 10.115], [4.458, 0.567, 12.508], [7.539, 0.433, 5.216], [5.524, 9.154, 5.188], [1.562, 8.262, 11.315], [8.316, 4.594, 7.628], [2.911, 8.076, 16.058], [4.426, 3.384, 8.511], [7.416, 9.667, 12.512], [7.317, 4.396, 8.838], [2.011, 2.272, 10.301], [0.412, 2.685, 6.528], [1.203, 8.597, 7.174], [1.874, 0.763, 8.152], [1.94, 2.366, 6.112], [7.398, 5.87, 9.454], [9.056, 6.883, 12.475], [10.326, 4.081, 5.963], [7.068, 9.426, 5.658], [8.041, 10.284, 8.258], [0.317, 2.795, 8.157], [5.912, 7.951, 9.705], [3.224, 2.99, 11.063], [9.375, 7.399, 7.208], [2.1, 6.208, 6.757], [9.219, 7.242, 5.591], [4.06, 9.236, 5.918], [2.875, 1.327, 6.962], [4.253, 8.222, 15.253], [3.12, 4.274, 8.182], [8.546, 5.795, 5.266], [9.061, 2.512, 10.919], [9.253, 8.006, 13.683], [1.636, 7.568, 5.984], [7.806, 7.292, 11.557], [5.764, 4.244, 8.158], [8.041, 3.388, 9.919], [7.17, 0.19, 11.32], [8.265, 1.59, 6.094], [4.493, 8.173, 8.912], [0.766, 7.174, 10.434], [4.515, 2.98, 10.069], [7.614, 10.209, 9.811], [0.289, 7.352, 5.058], [3.415, 0.221, 5.919], [10.337, 6.468, 11.57], [3.618, 8.966, 10.0], [9.588, 9.929, 7.922], [9.852, 3.364, 12.054], [3.746, 7.251, 12.16], [6.418, 6.55, 14.398], [7.849, 1.303, 7.672], [10.303, 8.498, 7.972], [2.657, 5.803, 8.232], [1.558, 6.154, 9.428], [7.112, 9.356, 7.29], [8.732, 4.411, 6.085], [4.313, 8.902, 7.469], [8.168, 8.371, 5.057], [0.957, 1.744, 9.198], [5.557, 0.48, 11.322], [10.305, 8.063, 9.505], [4.19, 2.051, 7.608], [7.878, 3.098, 5.592], [5.94, 2.2, 18.77], [7.666, 0.631, 19.235], [0.345, 3.3, 18.618], [6.085, 4.033, 17.685], [0.71, 4.296, 22.942], [7.671, 3.209, 19.43], [4.212, 4.296, 22.942], [0.711, 9.545, 22.943], [9.463, 1.887, 20.933], [8.785, 3.619, 17.178], [5.668, 6.608, 17.112], [7.712, 9.544, 22.942], [7.773, 9.955, 17.269], [4.929, 2.795, 14.333], [6.002, 7.548, 18.843], [4.213, 9.545, 22.942], [4.183, 4.803, 17.434], [5.962, 9.862, 21.123], [5.96, 1.889, 20.933], [9.463, 9.862, 21.122], [4.075, 3.232, 18.8], [7.788, 5.994, 19.149], [0.25, 4.339, 16.624], [2.461, 8.394, 22.513], [4.208, 7.105, 22.88], [0.431, 5.401, 14.746], [9.463, 3.145, 22.515], [7.871, 8.453, 18.715], [4.212, 5.73, 21.412], [7.714, 4.296, 22.943], [7.714, 7.103, 22.883], [4.213, 1.855, 22.89], [9.647, 7.35, 18.719], [2.462, 4.614, 21.124], [4.308, 0.771, 19.148], [2.822, 9.236, 17.296], [9.463, 4.609, 21.12], [5.962, 3.145, 22.516], [9.463, 8.394, 22.514], [4.228, 3.403, 15.949], [0.712, 7.103, 22.887], [4.214, 0.483, 21.417], [2.456, 7.14, 20.929], [4.169, 8.448, 19.334], [0.713, 1.854, 22.889], [5.056, 0.805, 13.98], [8.219, 2.168, 15.597], [2.458, 7.306, 18.916], [2.464, 1.892, 20.935], [6.812, 1.432, 16.972], [2.201, 2.434, 18.663], [2.462, 3.147, 22.517], [1.981, 1.225, 17.15], [0.618, 0.764, 19.284], [0.73, 10.209, 17.55], [5.963, 4.612, 21.125], [5.963, 7.138, 20.931], [9.281, 2.073, 18.894], [9.48, 0.891, 17.223], [4.136, 5.929, 19.249], [9.665, 8.809, 16.915], [7.713, 0.48, 21.415], [0.712, 5.732, 21.413], [5.799, 9.331, 17.643], [9.895, 6.143, 17.057], [7.712, 1.853, 22.885], [0.714, 0.482, 21.416], [0.783, 6.111, 19.319], [7.714, 5.729, 21.413], [9.465, 7.138, 20.931], [5.962, 8.395, 22.513], [2.463, 9.866, 21.126], [0.812, 8.597, 18.85], [6.912, 3.239, 14.441], [8.02, 9.387, 14.084], [8.474, 0.386, 14.877], [2.879, 6.682, 16.963], [4.73, 4.517, 13.373], [7.642, 4.51, 18.239], [9.953, 3.131, 14.985], [7.188, 8.806, 15.557], [8.749, 5.459, 13.238], [5.855, 7.617, 15.616], [1.48, 8.312, 15.369], [4.12, 5.581, 12.093], [3.688, 2.076, 12.374], [10.05, 4.25, 13.579], [4.239, 9.813, 18.238], [6.703, 5.121, 13.335], [2.91, 4.503, 11.459], [2.156, 4.142, 17.284], [10.315, 7.318, 15.384]]}, "structure_after_r2SCAN": {"cell_angstrom": [10.5, 10.5, 28.0], "elements": "Si O Si O O O O O O Si O O O O Si Si O Si O Si O O O O Si O Si Si O O Si O O Si Si Si O O O Si O Si O O O Si Si Si Si O O O O O O O O O O O Si Si O O Si O O Si O O O O Hf O O O O O O O O O O O Hf Hf Hf O Hf O O O O O Hf Hf O O Hf O Hf O O O Hf O O O O Hf Hf O O Hf O O O O Hf Hf O O Hf Hf O O Hf O O Hf O O O Hf Hf O O O Hf O Hf O Hf O O O Al O O O Al O O O Al O Al O Al Al Sc O O Sc", "tags": "11101010110010101110000110000110000010011010110111100110111000100001110011112122211211121222111221212222121122212221211121121112211112211221222211111111111111111111", "positions_angstrom": [[6.555, 6.753, 10.449], [3.274, 9.848, 12.354], [3.048, 8.506, 11.484], [9.895, 1.526, 5.985], [7.899, 1.516, 11.596], [2.95, 8.216, 5.263], [5.676, 5.64, 11.256], [3.954, 6.67, 8.688], [10.029, 1.431, 10.038], [4.376, 0.508, 12.419], [7.539, 0.433, 5.216], [5.524, 9.154, 5.188], [1.49, 8.117, 11.398], [8.316, 4.594, 7.628], [2.772, 8.002, 15.775], [4.426, 3.384, 8.511], [7.261, 9.59, 12.375], [7.298, 4.424, 8.818], [1.937, 2.215, 10.312], [0.412, 2.685, 6.528], [1.203, 8.597, 7.174], [1.874, 0.763, 8.152], [1.94, 2.366, 6.112], [7.344, 5.935, 9.347], [8.958, 6.774, 12.368], [10.326, 4.081, 5.963], [7.068, 9.426, 5.658], [8.041, 10.284, 8.258], [0.317, 2.795, 8.157], [5.829, 8.006, 9.73], [3.144, 2.966, 11.042], [9.375, 7.399, 7.208], [2.1, 6.208, 6.757], [9.219, 7.242, 5.591], [4.06, 9.236, 5.918], [2.875, 1.327, 6.962], [4.118, 8.134, 14.972], [3.12, 4.274, 8.182], [8.546, 5.795, 5.266], [8.997, 2.461, 10.848], [9.159, 7.934, 13.525], [1.636, 7.568, 5.984], [7.68, 7.198, 11.519], [5.764, 4.244, 8.158], [7.986, 3.413, 9.911], [7.059, 0.171, 11.241], [8.265, 1.59, 6.094], [4.426, 8.189, 8.912], [0.714, 7.11, 10.411], [4.454, 2.983, 10.072], [7.57, 10.178, 9.775], [0.289, 7.352, 5.058], [3.415, 0.221, 5.919], [10.216, 6.354, 11.442], [3.451, 8.927, 9.954], [9.588, 9.929, 7.922], [9.833, 3.291, 11.949], [3.766, 7.218, 12.08], [6.327, 6.469, 14.139], [7.849, 1.303, 7.672], [10.303, 8.498, 7.972], [2.657, 5.803, 8.232], [1.536, 6.13, 9.401], [7.112, 9.356, 7.29], [8.732, 4.411, 6.085], [4.313, 8.902, 7.469], [8.168, 8.371, 5.057], [0.912, 1.707, 9.181], [5.446, 0.464, 11.2], [10.324, 8.088, 9.505], [4.19, 2.051, 7.608], [7.878, 3.098, 5.592], [5.784, 2.122, 18.487], [7.526, 0.545, 18.952], [0.222, 3.201, 18.382], [5.942, 3.96, 17.407], [0.547, 4.197, 22.649], [7.506, 3.122, 19.161], [4.048, 4.197, 22.649], [0.548, 9.446, 22.65], [9.3, 1.788, 20.64], [8.66, 3.536, 16.952], [5.495, 6.535, 16.835], [7.548, 9.445, 22.649], [7.622, 9.874, 17.018], [4.868, 2.698, 14.189], [5.842, 7.468, 18.567], [4.05, 9.445, 22.649], [4.034, 4.718, 17.185], [5.799, 9.763, 20.83], [5.797, 1.79, 20.64], [9.3, 9.762, 20.829], [3.948, 3.158, 18.567], [7.622, 5.906, 18.871], [0.135, 4.27, 16.452], [2.298, 8.295, 22.22], [4.045, 7.005, 22.587], [0.396, 5.328, 14.576], [9.299, 3.046, 22.222], [7.716, 8.367, 18.452], [4.049, 5.63, 21.119], [7.551, 4.196, 22.65], [7.551, 7.004, 22.59], [4.05, 1.756, 22.596], [9.492, 7.282, 18.449], [2.298, 4.515, 20.831], [4.123, 0.691, 18.858], [2.68, 9.14, 17.021], [9.299, 4.51, 20.827], [5.799, 3.045, 22.223], [9.299, 8.295, 22.221], [4.074, 3.249, 15.766], [0.549, 7.004, 22.594], [4.05, 0.383, 21.124], [2.293, 7.041, 20.636], [4.003, 8.369, 19.063], [0.549, 1.755, 22.595], [5.038, 0.71, 13.863], [8.16, 2.063, 15.373], [2.302, 7.224, 18.626], [2.3, 1.793, 20.641], [6.685, 1.363, 16.697], [2.086, 2.322, 18.399], [2.299, 3.047, 22.224], [1.846, 1.133, 16.872], [0.475, 0.666, 19.001], [0.59, 10.129, 17.27], [5.8, 4.513, 20.831], [5.8, 7.038, 20.638], [9.132, 2.001, 18.624], [9.344, 0.821, 16.958], [3.976, 5.848, 18.964], [9.524, 8.725, 16.658], [7.55, 0.38, 21.122], [0.548, 5.632, 21.12], [5.652, 9.267, 17.406], [9.731, 6.065, 16.812], [7.549, 1.754, 22.592], [0.55, 0.383, 21.123], [0.63, 6.022, 19.023], [7.551, 5.63, 21.12], [9.302, 7.038, 20.638], [5.799, 8.296, 22.219], [2.3, 9.767, 20.832], [0.671, 8.515, 18.57], [6.853, 3.156, 14.25], [7.912, 9.277, 13.911], [8.384, 0.27, 14.67], [2.699, 6.598, 16.66], [4.674, 4.429, 13.239], [7.49, 4.424, 17.973], [9.905, 3.042, 14.82], [7.035, 8.703, 15.339], [8.688, 5.361, 13.148], [5.708, 7.516, 15.34], [1.356, 8.273, 15.073], [4.052, 5.532, 12.007], [3.608, 2.02, 12.33], [10.023, 4.185, 13.45], [4.081, 9.725, 17.964], [6.643, 4.991, 13.138], [2.788, 4.471, 11.435], [2.04, 4.053, 17.077], [10.223, 7.234, 15.184]]}, "run_times": ["melt and quench of 2 cells with the learned potential PET-MAD, 64 runs (164 atoms): 2,439 to 7,395 s each on 4 vCPUs (AMD EPYC, Intel Xeon).", "r²SCAN relaxation, 128 runs (164 atoms): 96 to 941 s each on 16 vCPUs (AMD EPYC, Intel Xeon).", "HSE06 single point, 4 runs (164 atoms): 360 to 808 s each on 16 vCPUs (AMD EPYC, Intel Xeon)."]}